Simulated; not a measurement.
{"formula": "V2Ni5Pt5", "space_group": "C2/m", "property": "relaxed structure and formation energy", "method": {"name": "r²SCAN", "program": "dft", "known_error": "On magnetic metals in our tests, it missed measured formation enthalpies by 0.08 eV per atom and volumes by 2% on average. Its competing phases and elements may have used any of our builds. Put on one zero, their energies agreed within 0.13 meV per atom in nine of ten, but about one magnetic run in fifty ended in another state."}, "notes": ["A learned potential took the relaxation's first steps, and DFT finished it. No distortion of lower symmetry was looked for, except any that an order of spins or orbitals brings, so the crystal may be unstable against one.", "The values with spin–orbit coupling rest on a further run, with no atom moved and the spins started along c. All the others leave it out.", "The hull is built from a list of measured and predicted phases of these elements, in the same method. Most of those were relaxed by a learned potential and then loosely by DFT, which in a few left the potential's cell as it was.", "In our tests the cohesive energies of 22 transition metals missed by 0.4 eV per atom on average, and a compound carries its elements' errors in proportion.", "The states at the Fermi level are averaged over about 0.1 eV.", "A label such as Ni1 counts that element's sites, in the structure's order.", "The formation energy is relative to bcc V, ferromagnetic fcc Ni and fcc Pt.", "Our list of phases has no other structure of this formula, so none was compared.", "r²SCAN can give a metal moments that are too large, or that the real one lacks, and can choose the wrong order."], "structure": {"cell": {"a": 11.291, "b": 3.628, "c": 8.452, "beta": 116.1}, "sites": [["V", "4i", 0.0871, 0, 0.7537], ["Ni", "2a", 0, 0, 0], ["Ni", "4i", 0.1692, 0, 0.5044], ["Ni", "4i", 0.2613, 0, 0.2617], ["Pt", "2d", 0, 0.5, 0.5], ["Pt", "4i", 0.336, 0, 0.0003], ["Pt", "4i", 0.4124, 0, 0.7436]], "relaxed_in": "r²SCAN", "before_relaxation": {"source": "a calculated one from the Alexandria database", "space_group": "C2/m", "cell": {"a": 11.325, "b": 3.682, "c": 8.51, "beta": 116.11}, "sites": [["V", "4i", 0.0866, 0, 0.7528], ["Ni", "2a", 0, 0, 0], ["Ni", "4i", 0.1683, 0, 0.5058], ["Ni", "4i", 0.2599, 0, 0.2597], ["Pt", "2d", 0, 0.5, 0.5], ["Pt", "4i", 0.3362, 0, 0.0014], ["Pt", "4i", 0.4125, 0, 0.7428]]}}, "values": {"formation_energy_eV_per_atom": -0.311, "energy_above_hull_meV_per_atom": 51, "cohesive_energy_eV_per_atom": 5.4, "band_gap_eV": 0.0, "states_at_fermi_level_per_eV_per_atom": 0.9, "unenhanced_sommerfeld_coefficient_mJ_per_K2_per_mol_of_atoms": 2.13, "density_g_per_cm3": 14.64, "volume_Å3_per_atom": 12.95, "magnetic_order": "ferrimagnetic", "kind_of_order_is_decided_in_this_method": true, "net_moment_μB_per_formula_unit": 1.06, "formation_energy_with_spin_orbit_eV_per_atom": -0.308, "band_gap_with_spin_orbit_eV": 0.0, "states_at_fermi_level_with_spin_orbit_per_eV_per_atom": 0.9, "dimensions_of_bonding": 3, "is_polar": false, "nearest_neighbours_Å": {"Ni–Ni": 2.54, "V–Ni": 2.54, "Ni–Pt": 2.56}, "neighbours": {"V": "5 Ni at 2.54 to 2.75 Å and 7 Pt (2 at 2.60, 4 at 2.65 and 1 at 2.66 Å) [cuboctahedron]", "Ni1": "8 Pt (4 at 2.59 and 4 at 2.66 Å), 2 V at 2.66 Å and 2 Ni at 2.80 Å [cuboctahedron]", "Ni2": "5 Ni (2 at 2.54, 2 at 2.60 and 1 at 2.68 Å), 5 Pt (1 at 2.60, 2 at 2.61 and 2 at 2.62 Å) and 2 V at 2.65 and 2.75 Å [cuboctahedron]", "Ni3": "2 V at 2.54 Å, 4 Ni (2 at 2.54, 1 at 2.68 and 1 at 2.80 Å) and 6 Pt (1 at 2.56, 2 at 2.66 and 3 at 2.69 Å) [cuboctahedron]", "Pt1": "6 Ni (2 at 2.56 and 4 at 2.62 Å), 4 V at 2.65 Å and 2 Pt at 2.65 Å [cuboctahedron]", "Pt2": "5 Ni (2 at 2.59 and 3 at 2.69 Å), 3 V (2 at 2.60 and 1 at 2.66 Å) and 4 Pt (3 at 2.66 and 1 at 2.71 Å) [cuboctahedron]", "Pt3": "7 Ni (1 at 2.60, 2 at 2.61 and 4 at 2.66 Å), 3 Pt (1 at 2.65, 1 at 2.66 and 1 at 2.71 Å) and 2 V at 2.65 Å [cuboctahedron]"}, "shortest_distances_of_other_pairs_Å": {"V–V": 3.63}, "lowest_mixture_of_other_formulas": [{"formula": "VNiPt2", "space_group": "Pmmn", "share_of_atoms": 0.667, "formation_energy_eV_per_atom": -0.498, "structure_is_from": "Alexandria"}, {"formula": "Ni3Pt", "space_group": "Pm-3m", "share_of_atoms": 0.333, "formation_energy_eV_per_atom": -0.09, "structure_is_from": "the Materials Project"}], "energy_above_that_mixture_meV_per_atom": 51}, "run_times": {"relaxation_and_ground_state": ["The learned potential PET-OMat, first guess at the structure, which DFT may not use (12 atoms): 10 s on 4 vCPUs (AMD EPYC).", "r²SCAN single point, 7 runs (spin-polarised): from 74 s (12 atoms, 240 k-points, light settings) to 8.7 min (24 atoms, 120 k-points, light settings) on 16 vCPUs, summing to 32 min.", "r²SCAN single point, 4 runs (24 atoms, 120 k-points, spin-polarised, light settings): 6.7 to 8.3 min each on 32 vCPUs, summing to 29 min.", "r²SCAN relaxation (12 atoms, 240 k-points, spin-polarised, 5 steps): 26 s on 16 vCPUs (AMD EPYC).", "r²SCAN single point (12 atoms, 240 k-points, light settings): 16 s on 4 vCPUs (AMD EPYC).", "r²SCAN single point, 47 runs (spin-polarised): from 12 s (12 atoms, 240 k-points, light settings) to 55 s (24 atoms, 120 k-points, light settings) on 16 vCPUs, summing to 21 min.", "r²SCAN single point with band energies (12 atoms, 675 k-points, bands at 420 k-points, spin-polarised): 70 s on 16 vCPUs (AMD EPYC).", "r²SCAN single point with density of states (12 atoms, 135 k-points, 1,080-point k-mesh for the density of states, spin-polarised): 27 s on 16 vCPUs (AMD EPYC).", "r²SCAN+SOC single point with density of states (12 atoms, 135 k-points, 1,080-point k-mesh for the density of states): 1.9 min on 16 vCPUs (AMD EPYC).", "Together these used 31 vCPU-hours."]}}